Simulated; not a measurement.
{"formula": "LiMgCd6", "space_group": "P-6m2", "property": "Bader charges", "method": {"name": "r²SCAN, with Bader's analysis of the density", "program": "our DFT code", "known_error": "In our tests on over 100 crystals, our DFT code's and VASP's mean charges of an element differed by 0.01 e in the median, and by about 0.3 e at most, in perchlorates, where our DFT code's match a calculation with all the electrons."}, "notes": ["A Bader charge is not an oxidation state: in a salt it's usually smaller, and in an alloy it also counts how the atoms share the space.", "Our own script averages the atoms' charges, and gives any maximum of the density on a bond between two like atoms of a non-metal or metalloid to those atoms.", "Electrons between the atoms, as in an electride, count as an atom's unless the density has a maximum there."], "structure": {"cell": {"a": 6.201, "c": 4.881}, "sites": [["Li", "1a", 0, 0, 0], ["Mg", "1d", "1/3", "2/3", 0.5], ["Cd", "3j", 0.5007, 0.4993, 0], ["Cd", "3k", 0.8373, 0.1627, 0.5]], "relaxed_in": "r²SCAN", "starting_structure": "a calculated one from the Alexandria database"}, "values": {"mean_charges_e": {"Li": 0.87, "Mg": 1.53, "Cd": -0.4}, "mean_basin_volumes_Å3": {"Li": 3.9, "Mg": 6.9, "Cd": 25.3}}, "ground_state": {"method": "r²SCAN", "program": "our DFT code", "energy_above_hull_meV_per_atom": 0, "magnetic_order": "none"}, "run_times": {"this_property": ["Our DFT code, r²SCAN single point with Bader charges (8 atoms, 640 k-points): 36 s on 4 vCPUs (Intel Xeon)."]}}